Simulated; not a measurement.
{"formula": "AuIn2", "space_group": "Fm-3m", "property": "sound speeds, the Debye temperature, and rough estimates of the thermal conductivity", "method": {"name": "Christoffel's equation for sound, starting from the crystal as relaxed in SCAN", "program": "VASP 6.6.1", "run_in": "SCAN", "by_quantity": ["Debye temperature, longitudinal speed of sound, transverse speed of sound: SCAN, from the elastic constants"], "in_general": "The elastic constants, from strained cells in the ground state's own method, give the speeds and the Debye temperature. Cahill's model gives the conductivity of a glass, and Slack's formula a rough one for the crystal, with no scattering calculated and the anharmonicity guessed from Poisson's ratio. In our test on 51 measured crystals, with r²SCAN's elastic constants, Slack's was typically off by a factor of 2.6, either way. The ground state's own program gives the stresses. Our own scripts fit the elastic constants to them, and apply the published formulas."}, "values": {"longitudinal_sound_speed_of_a_polycrystal_in_km/s": 3.43, "shear_sound_speed_of_a_polycrystal_in_km/s": 1.64, "Debye_mean_of_the_sound_speeds_in_km/s": 1.85, "highest_sound_speed_in_any_direction_in_km/s": 3.46, "lowest_sound_speed_in_any_direction_in_km/s": 1.56, "acoustic_impedance_of_a_polycrystal_in_MRayl": 35.6, "Debye_temperature_from_the_elastic_constants_in_K": 194, "least_lattice_thermal_conductivity_at_300_K_by_Cahill's_model_in_W/(m_K)": 0.45, "lattice_thermal_conductivity_at_300_K_by_Slack's_formula_in_W/(m_K)": null}, "structure": {"cell": {"a": 6.487}, "sites": [["Au", "4a", 0, 0, 0], ["In", "8c", 0.25, 0.25, 0.25]], "relaxed_in": "SCAN", "starting_structure": "a measured one from the Crystallography Open Database"}, "notes_on_the_results": {"notes": ["Sound, from the elastic constants by VASP's SCAN: in a polycrystal 3.43 km/s lengthwise and 1.64 in shear, from a bulk modulus of 84.5 GPa, a shear modulus of 28.0 GPa and a density of 10.38 g/cm³. Its acoustic impedance is 35.6 MRayl.", "The three waves' speeds in km/s are 3.37, 1.70 and 1.70 along a. Over all directions they range from 1.56 to 3.46.", "Debye temperature: 194 K, from a mean speed of 1.85 km/s, which is over the single crystal's directions and weights the slowest waves most.", "Cahill's model gives 0.45 W/(m K) at 300 K for the conductivity that its lattice would have as a glass, which is roughly the least that it could have.", "In SCAN it is a metal, whose electrons carry and scatter heat, so Slack's estimate is left out."]}, "run_times": {"this_calculation": ["The learned potential PET-OMat, finite-difference Hessian to precondition DFT's relaxation, 2 runs (3 atoms): 7 to 8 s each on 4 vCPUs (Intel Xeon).", "VASP, SCAN relaxation in a fixed cell for the elastic constants, 2 runs (3 atoms, 16×16×16 k-mesh, 3 steps): 14 to 16 min each on 16 vCPUs (AMD EPYC).", "Together these used 8.2 vCPU-hours."]}}